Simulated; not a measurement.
{"series": "Domain walls in PbTiO₃, a bulk crystal with a and b held at SrTiO₃'s measured lattice constant (doi:10.1007/s002690000103) and c relaxed, as in an epitaxial film", "what_changes": "the wall", "about": "These values are gathered from the members' own records, and the series may have further members that aren't given here. A pair of members is compared in the methods that have both. The methods disagree on it if two put it in opposite orders, each by more than any stated margin, and it's otherwise too close to tell if one is within that margin. Signs are counted likewise. A percentage is null where the mean size is within the margin. Agreement between methods doesn't show that they're right.", "quantities": [{"quantity": "the wall's energy, in mJ/m²", "methods_and_checks": ["Plane-wave PAW DFT at 0 K in the DFT code. r²SCAN+rVV10, r²SCAN and PBEsol each have their own structures, and the LDA and HSE06 are single points on the first's. No directly measured wall energy was found to check these against."], "members": [{"member": "180° wall on (100)", "r²SCAN+rVV10": 177.4, "r²SCAN": 244.2, "PBEsol": 158.7, "LDA": 185.2, "HSE06": 201.2}, {"member": "180° wall on (110)", "r²SCAN+rVV10": 163.5, "r²SCAN": 211.6, "PBEsol": 147.1, "LDA": 166.9, "HSE06": 180.5}], "agreement": {"margin": 2.0, "all methods": {"on_each_member's_sign": {"agree": 2, "disagree": 0}, "on_each_pair's_order": {"agree": 1, "disagree": 0}}, "r²SCAN against r²SCAN+rVV10": {"on_each_member's_sign": {"agree": 2, "disagree": 0}, "on_each_pair's_order": {"agree": 1, "disagree": 0}, "mean_difference": 57.4, "mean_absolute_difference_as_percent_of_the_mean_size": 33.7, "mean_absolute_difference_in_changes_between_members_as_percent_of_their_mean_size": 134.5}, "PBEsol against r²SCAN+rVV10": {"on_each_member's_sign": {"agree": 2, "disagree": 0}, "on_each_pair's_order": {"agree": 1, "disagree": 0}, "mean_difference": -17.6, "mean_absolute_difference_as_percent_of_the_mean_size": 10.3, "mean_absolute_difference_in_changes_between_members_as_percent_of_their_mean_size": 16.5}, "LDA against r²SCAN+rVV10": {"on_each_member's_sign": {"agree": 2, "disagree": 0}, "on_each_pair's_order": {"agree": 1, "disagree": 0}, "mean_difference": 5.6, "mean_absolute_difference_as_percent_of_the_mean_size": 3.3, "mean_absolute_difference_in_changes_between_members_as_percent_of_their_mean_size": 31.7}, "HSE06 against r²SCAN+rVV10": {"on_each_member's_sign": {"agree": 2, "disagree": 0}, "on_each_pair's_order": {"agree": 1, "disagree": 0}, "mean_difference": 20.4, "mean_absolute_difference_as_percent_of_the_mean_size": 12.0, "mean_absolute_difference_in_changes_between_members_as_percent_of_their_mean_size": 48.9}}}, {"quantity": "the barrier to one step of the whole wall, in mJ/m²", "methods_and_checks": ["Plane-wave PAW DFT at 0 K in the DFT code. r²SCAN+rVV10, r²SCAN and PBEsol each have their own structures, and the LDA and HSE06 are single points on the first's. These barriers are for a periodic cell, and none has been checked against a measurement. In AlN eight defects' effects on one changed by 100% of their mean size, on average, in a cell of twice the area."], "members": [{"member": "180° wall on (100)", "r²SCAN+rVV10": 83.3, "r²SCAN": 203.1, "PBEsol": 79.1, "LDA": 94.9, "HSE06": 104.1}, {"member": "180° wall on (110)", "r²SCAN+rVV10": 60.6, "r²SCAN": 161.4, "PBEsol": 55.4, "LDA": 68.5, "HSE06": 78.7}], "agreement": {"margin": 2.0, "all methods": {"on_each_member's_sign": {"agree": 2, "disagree": 0}, "on_each_pair's_order": {"agree": 1, "disagree": 0}}, "r²SCAN against r²SCAN+rVV10": {"on_each_member's_sign": {"agree": 2, "disagree": 0}, "on_each_pair's_order": {"agree": 1, "disagree": 0}, "mean_difference": 110.0, "mean_absolute_difference_as_percent_of_the_mean_size": 153.3, "mean_absolute_difference_in_changes_between_members_as_percent_of_their_mean_size": 83.7}, "PBEsol against r²SCAN+rVV10": {"on_each_member's_sign": {"agree": 2, "disagree": 0}, "on_each_pair's_order": {"agree": 1, "disagree": 0}, "mean_difference": -4.7, "mean_absolute_difference_as_percent_of_the_mean_size": 6.5, "mean_absolute_difference_in_changes_between_members_as_percent_of_their_mean_size": 4.4}, "LDA against r²SCAN+rVV10": {"on_each_member's_sign": {"agree": 2, "disagree": 0}, "on_each_pair's_order": {"agree": 1, "disagree": 0}, "mean_difference": 9.75, "mean_absolute_difference_as_percent_of_the_mean_size": 13.6, "mean_absolute_difference_in_changes_between_members_as_percent_of_their_mean_size": 16.3}, "HSE06 against r²SCAN+rVV10": {"on_each_member's_sign": {"agree": 2, "disagree": 0}, "on_each_pair's_order": {"agree": 1, "disagree": 0}, "mean_difference": 19.4, "mean_absolute_difference_as_percent_of_the_mean_size": 27.0, "mean_absolute_difference_in_changes_between_members_as_percent_of_their_mean_size": 11.9}}}]}